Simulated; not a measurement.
{"formula": "W5Mo4", "space_group": "C2/m", "property": "relaxed structure and formation energy", "method": {"name": "r²SCAN", "program": "dft", "known_error": "On alloys and other crystals with few anions or none in our tests, it missed measured formation enthalpies by 0.05 eV per atom and volumes by 1.5% on average. Its competing phases and elements may have used any of our builds. Put on one zero, their energies agreed within 0.13 meV per atom in nine of ten, but about one magnetic run in fifty ended in another state."}, "notes": ["A learned potential took the relaxation's first steps, and DFT finished it. No distortion of lower symmetry was looked for, except any that an order of spins or orbitals brings, so the crystal may be unstable against one.", "The values with spin–orbit coupling rest on a further run, with no atom moved. All the others leave it out.", "The hull is built from a list of measured and predicted phases of these elements, in the same method. Most of those were relaxed by a learned potential and then loosely by DFT, which in a few left the potential's cell as it was.", "In our tests the cohesive energies of 22 transition metals missed by 0.4 eV per atom on average, and a compound carries its elements' errors in proportion.", "The states at the Fermi level are averaged over about 0.1 eV.", "A label such as W1 counts that element's sites, in the structure's order.", "The formation energy is relative to bcc W and bcc Mo."], "structure": {"cell": {"a": 10, "b": 3.159, "c": 9.485, "beta": 108.45}, "sites": [["W", "2a", 0, 0, 0], ["W", "4i", 0.3332, 0, 0.1114], ["W", "4i", 0.3334, 0, 0.4443], ["Mo", "4i", 0.0001, 0, 0.6665], ["Mo", "4i", 0.3335, 0, 0.7776]], "relaxed_in": "r²SCAN", "before_relaxation": {"source": "a calculated one from the Alexandria database", "space_group": "C2/m", "cell": {"a": 10.045, "b": 3.177, "c": 9.529, "beta": 108.51}, "sites": [["W", "2a", 0, 0, 0], ["W", "4i", 0.3334, 0, 0.1115], ["W", "4i", 0.3333, 0, 0.4444], ["Mo", "4i", 0.0002, 0, 0.6664], ["Mo", "4i", 0.3333, 0, 0.7776]]}}, "values": {"formation_energy_eV_per_atom": -0.002, "energy_above_hull_meV_per_atom": 5, "cohesive_energy_eV_per_atom": 6.93, "band_gap_eV": 0.0, "states_at_fermi_level_per_eV_per_atom": 0.45, "unenhanced_sommerfeld_coefficient_mJ_per_K2_per_mol_of_atoms": 1.07, "density_g_per_cm3": 15.23, "volume_Å3_per_atom": 15.79, "magnetic_order": "none", "formation_energy_with_spin_orbit_eV_per_atom": 0.006, "band_gap_with_spin_orbit_eV": 0.0, "states_at_fermi_level_with_spin_orbit_per_eV_per_atom": 0.43, "dimensions_of_bonding": 3, "is_polar": false, "nearest_neighbours_Å": {"W–Mo": 2.73}, "neighbours": {"W1": "6 Mo (4 at 2.74 and 2 at 3.16 Å) and 8 W (4 at 2.74 and 4 at 3.16 Å)", "W2": "6 Mo (4 at 2.74, 1 at 3.16 and 1 at 3.17 Å) and 8 W (4 at 2.74 and 4 at 3.16 Å)", "W3": "8 Mo (2 at 2.73, 4 at 2.74 and 2 at 3.16 Å) and 6 W (2 at 2.74 and 4 at 3.16 Å)", "Mo1": "8 W (2 at 2.73, 4 at 2.74 and 2 at 3.16 Å) and 6 Mo (2 at 2.74 and 4 at 3.16 Å)", "Mo2": "9 W (6 at 2.74, 2 at 3.16 and 1 at 3.17 Å) and 5 Mo (2 at 2.74 and 3 at 3.16 Å)"}, "lowest_mixture_of_other_formulas": [{"formula": "WMo", "space_group": "Pm-3m", "share_of_atoms": 0.852, "formation_energy_eV_per_atom": -0.008, "structure_is_from": "OQMD"}, {"formula": "W7Mo", "space_group": "R-3m", "share_of_atoms": 0.148, "formation_energy_eV_per_atom": -0.003, "structure_is_from": "Alexandria"}], "energy_above_that_mixture_meV_per_atom": 5}, "notes_on_the_results": {"notes": ["Another structure of this formula, one from Alexandria in space group I4/mmm, lies 8 meV per atom above the crystal.", "No lower state came from starting with parallel spins."]}, "run_times": {"relaxation_and_ground_state": ["The learned potential PET-MAD, first guess at the structure, which DFT may not use (9 atoms): 12 s on 4 vCPUs (AMD EPYC).", "r²SCAN single point, 4 runs (9 atoms): from 17 s (80 k-points, spin-polarised) to 40 s (225 k-points, spin-polarised, light settings) on 4 vCPUs (Intel Xeon), summing to 1.9 min.", "r²SCAN single point (9 atoms, 735 k-points): 10 s on 16 vCPUs (AMD EPYC).", "r²SCAN relaxation, 2 runs (9 atoms): 9 s (288 k-points, 6 steps) and 24 s (735 k-points, 5 steps) on 16 vCPUs (AMD EPYC).", "r²SCAN single point with band energies (9 atoms, 400 k-points, bands at 486 k-points): 19 s on 16 vCPUs (AMD EPYC).", "r²SCAN single point with density of states (9 atoms, 135 k-points, 1,080-point k-mesh for the density of states): 7 s on 16 vCPUs (AMD EPYC).", "r²SCAN+SOC single point with density of states (9 atoms, 135 k-points, 1,080-point k-mesh for the density of states): 34 s on 16 vCPUs (AMD EPYC).", "Together these used 36 vCPU-minutes."]}}